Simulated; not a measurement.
{"material": "amorphous SiO₂/largely crystalline HfO₂ with an oxide layer of 50% Sc and 50% Sr", "family": "dipole layers between amorphous silica and largely crystalline hafnia", "design": {"dopant": "Sr", "codopant": "Sc", "share": 50}, "added_cations_1e14_per_cm2": {"Sc": 3.63, "Sr": 3.63}, "method": "Learned potentials made this structure. NEP89 quenched the two films, and PET-MAD relaxed them, and then, with every mass set to 25 u, melted the middle of the stack at 5000 K, held it at 3200 K for 4.5 ps, cooled it to 1400 K in 9 ps and then to 100 K, and relaxed it. r²SCAN at 500 eV (PAW, Γ point, dipole correction) then relaxed it for up to 12 steps, towards 0.12 eV/Å. Atoms tagged 0 stayed where the potentials put them, and those tagged 2 moved as one body. The undoped stacks' and crystalline oxides' values were calculated beforehand in the DFT code, with the same PAW files. A threshold shift is the vacuum step of a blank, which is the same stack with a layer of HfO₂, less this stack's.", "check_against_measurements": "This method missed its check: for six elements, differences between mean shifts were 0.32 V off, where 0.25 was allowed and predicting no change gives 0.44. That supports a large change's direction, and not its size. The other quantities are unchecked. Measured with Sc alone, in other stacks: −0.05 V for a whole film of its oxide, with fixed charge taken out (Adachi et al., ECS Transactions 11(4), 157, 2007). Measured with Sr alone, in other stacks: the most negative of five caps of unknown dose (Kirsch et al., Applied Physics Letters, 2008), whose shifts were 0.25 to 0.6 V in size (Sivasubramani et al., VLSI Symposium 2007).", "limits": "There is no silicon channel, gate metal or fixed charge, and the layer was put at the interface by hand. The potentials have no explicit long-range electrostatics. PET-MAD's energies favour large dipoles more than r²SCAN's do, so it probably exaggerates differences between layers. The slab's free faces can set its gap. The melt's height is fixed by an assumed volume for each oxide, which the added thickness mostly repeats.", "note": "This is one small glass. Its step scatters from glass to glass by 0.6 to 1.2 V, depending on the layer, so only the mean of many is a prediction. A state's shares are as the DFT code divides it among the atoms, and another division would give other shares.", "zero_of_the_shifts": "The blank only adds HfO₂ to HfO₂, which should shift nothing, yet its vacuum step lies 0.26 ± 0.05 V from that of the stack with no layer, for an unknown cause. So the zero of these shifts is unsure by about that much, and those from the blank were mostly more negative than the measured ones.", "threshold_shift_of_all_cells_V": {"mean": -0.715, "standard_error": 0.079, "cells": 128, "mean_from_the_stack_with_no_layer": -0.45}, "r2SCAN": {"vacuum_step_hafnia_less_silica_eV": -2.123, "slab_gap_eV": 3.018, "highest_filled_state_shares": {"Si": 0.04, "O": 0.93, "Hf": 0.0, "Sr": 0.02, "Sc": 0.0}, "lowest_empty_state_shares": {"Si": 0.0, "O": 0.42, "Hf": 0.58, "Sr": 0.0, "Sc": 0.0}, "threshold_shift_V": 0.345, "largest_force_left_eV_per_angstrom": 0.114, "dopants": {"Sc": {"effective_coordination_number": 4.5, "oxygen_bond_angstrom": 2.05, "share_of_its_oxygens_on_Si": 0.37, "share_of_its_oxygens_on_Hf": 0.63}, "Sr": {"effective_coordination_number": 5.06, "oxygen_bond_angstrom": 2.526, "share_of_its_oxygens_on_Si": 0.67, "share_of_its_oxygens_on_Hf": 0.48}}, "Si_O_Si_bridges": 41, "oxygens_on_one_Si": 14, "O_O_bonds": 0}, "structure_from_the_learned_potentials": {"cell_angstrom": [10.5, 10.5, 29.0], "elements": "Si O O Si O O O O O O O O O O Si O O O O Si O Si O Si O O O Si O O Si O Si Si O O O O O Si O O Si Si Si Si Si O O O O O O Si Si O O O Si Si Si Si O O O O O O Si Si O O O O O Hf O O Hf Hf O O O Hf Hf O Hf O Hf O O Hf O O O O O O O O O O Hf Hf O Hf O Hf Hf Hf O O Hf O O O O O O O O Hf O O O O O O Hf O O Hf O Hf Hf O Hf O Hf Hf Hf O O O O Sr O O Sr O O Sc O O Sc Sc O O Sr O Sc Sr", "tags": "011000001100101101111111010100100110011011101011111001101100001100000110122221121212221222111222221221211121111121112211121121211222111122212122111111111111111111", "positions_angstrom": [[5.218, 5.362, 8.076], [8.616, 7.626, 11.88], [7.992, 3.779, 9.302], [4.324, 3.213, 6.187], [1.137, 1.319, 6.002], [6.629, 0.207, 6.205], [0.399, 10.289, 8.157], [4.559, 6.758, 7.517], [3.326, 3.495, 10.032], [10.007, 2.159, 13.219], [2.836, 3.386, 5.545], [2.194, 7.564, 6.732], [0.872, 8.725, 10.193], [7.838, 1.337, 8.322], [2.199, 2.456, 9.402], [7.996, 6.446, 9.499], [4.456, 1.588, 6.315], [8.85, 8.982, 9.595], [4.331, 7.763, 12.209], [8.761, 1.536, 12.363], [5.125, 5.374, 9.697], [3.971, 10.239, 9.322], [2.907, 0.936, 9.364], [5.994, 2.37, 11.955], [0.028, 6.51, 5.584], [7.386, 2.278, 12.794], [10.154, 7.907, 7.738], [8.025, 7.802, 10.388], [5.563, 3.87, 5.311], [4.366, 4.037, 7.609], [5.259, 0.247, 13.864], [4.326, 9.26, 6.364], [7.028, 4.199, 6.012], [8.944, 5.125, 9.168], [6.462, 8.304, 10.608], [3.38, 8.829, 8.729], [7.637, 2.713, 6.221], [4.421, 9.941, 10.851], [5.321, 3.836, 11.87], [1.472, 2.885, 6.281], [4.151, 6.28, 14.382], [4.952, 1.404, 12.737], [3.478, 6.612, 12.974], [0.607, 7.782, 6.414], [4.299, 4.502, 10.805], [0.201, 0.11, 6.535], [5.344, 8.849, 11.614], [3.377, 5.475, 11.757], [8.956, 10.455, 12.633], [9.052, 0.326, 18.104], [1.914, 7.033, 13.167], [1.792, 2.91, 7.873], [9.182, 0.542, 6.224], [1.92, 3.93, 15.938], [7.807, 2.224, 9.662], [9.522, 5.233, 7.634], [6.361, 1.972, 10.417], [1.055, 2.286, 10.451], [10.381, 8.952, 8.97], [7.81, 1.194, 6.72], [5.103, 0.162, 6.757], [3.623, 8.076, 7.303], [10.136, 5.067, 10.181], [8.914, 1.712, 10.754], [5.194, 0.178, 8.364], [0.514, 9.245, 5.7], [6.644, 5.122, 7.308], [0.252, 3.848, 5.808], [9.777, 5.136, 6.046], [10.313, 1.923, 14.82], [0.167, 0.348, 15.081], [8.309, 4.967, 5.325], [0.435, 4.848, 20.071], [5.573, 8.525, 21.865], [5.574, 5.806, 21.68], [2.077, 7.061, 23.262], [2.076, 5.807, 21.68], [7.48, 6.918, 19.466], [8.921, 8.752, 19.179], [5.571, 1.805, 23.254], [0.743, 2.001, 19.712], [3.822, 0.512, 23.618], [4.114, 4.461, 20.063], [7.322, 9.643, 22.151], [0.324, 4.398, 22.168], [2.071, 3.28, 21.872], [5.555, 9.335, 19.206], [7.32, 2.952, 23.688], [9.07, 1.805, 23.256], [9.073, 3.284, 21.875], [7.192, 1.827, 19.971], [5.633, 5.959, 19.493], [5.269, 10.325, 17.511], [7.322, 8.207, 23.684], [2.067, 0.557, 21.667], [9.077, 5.811, 21.686], [9.07, 0.558, 21.667], [2.075, 8.527, 21.864], [6.521, 2.227, 17.453], [0.321, 2.952, 23.689], [5.572, 0.554, 21.666], [6.084, 6.946, 16.099], [3.823, 4.395, 22.16], [2.226, 0.665, 19.525], [2.04, 0.055, 17.623], [7.999, 7.481, 16.35], [3.825, 8.209, 23.683], [1.375, 6.843, 19.976], [5.198, 5.141, 15.816], [8.884, 5.339, 19.261], [9.689, 8.367, 17.296], [4.793, 7.598, 18.77], [5.574, 7.059, 23.263], [7.344, 9.623, 20.129], [3.723, 9.768, 20.041], [7.078, 4.457, 20.029], [7.32, 0.511, 23.623], [3.826, 5.764, 23.635], [9.015, 3.383, 18.564], [9.221, 7.369, 14.674], [3.744, 1.999, 19.14], [3.824, 9.644, 22.147], [6.706, 4.206, 15.238], [1.176, 5.305, 15.649], [7.324, 5.764, 23.641], [10.032, 7.05, 19.4], [9.074, 8.53, 21.873], [0.352, 9.523, 19.96], [9.164, 1.692, 19.588], [5.574, 3.279, 21.869], [0.331, 5.764, 23.644], [2.07, 1.805, 23.255], [2.346, 6.009, 18.659], [5.721, 2.865, 19.248], [7.156, 0.253, 16.714], [7.748, 9.364, 15.353], [0.325, 9.645, 22.149], [0.318, 0.51, 23.624], [9.076, 7.062, 23.269], [0.484, 9.768, 16.686], [7.323, 4.398, 22.166], [7.266, 8.901, 17.787], [3.821, 2.953, 23.684], [0.328, 8.208, 23.682], [8.518, 5.617, 17.262], [3.819, 1.529, 16.393], [3.928, 10.181, 14.537], [1.21, 2.724, 15.068], [3.989, 8.359, 16.146], [3.535, 3.896, 15.627], [1.549, 8.379, 15.85], [7.93, 3.619, 16.68], [6.084, 9.552, 12.946], [6.123, 0.885, 15.07], [8.265, 8.82, 13.427], [0.703, 6.945, 14.799], [1.858, 3.372, 17.448], [5.549, 4.696, 17.881], [1.034, 0.311, 11.518], [9.038, 2.27, 15.745], [2.174, 3.919, 19.236], [1.161, 6.467, 10.873]]}, "structure_after_r2SCAN": {"cell_angstrom": [10.5, 10.5, 29.0], "elements": "Si O O Si O O O O O O O O O O Si O O O O Si O Si O Si O O O Si O O Si O Si Si O O O O O Si O O Si Si Si Si Si O O O O O O Si Si O O O Si Si Si Si O O O O O O Si Si O O O O O Hf O O Hf Hf O O O Hf Hf O Hf O Hf O O Hf O O O O O O O O O O Hf Hf O Hf O Hf Hf Hf O O Hf O O O O O O O O Hf O O O O O O Hf O O Hf O Hf Hf O Hf O Hf Hf Hf O O O O Sr O O Sr O O Sc O O Sc Sc O O Sr O Sc Sr", "tags": "011000001100101101111111010100100110011011101011111001101100001100000110122221121212221222111222221221211121111121112211121121211222111122212122111111111111111111", "positions_angstrom": [[5.218, 5.362, 8.076], [8.309, 7.64, 11.794], [8.045, 3.828, 9.32], [4.324, 3.213, 6.187], [1.137, 1.319, 6.002], [6.629, 0.207, 6.205], [0.399, 10.289, 8.157], [4.559, 6.758, 7.517], [3.432, 3.43, 10.015], [10.179, 2.204, 13.016], [2.836, 3.386, 5.545], [2.194, 7.564, 6.732], [0.882, 8.696, 10.177], [7.838, 1.337, 8.322], [2.236, 2.453, 9.393], [7.902, 6.496, 9.366], [4.456, 1.588, 6.315], [8.853, 9.007, 9.567], [4.482, 7.688, 12.06], [8.913, 1.54, 12.238], [5.142, 5.375, 9.689], [3.964, 10.246, 9.306], [2.881, 0.918, 9.307], [6.125, 2.37, 11.932], [0.028, 6.51, 5.584], [7.526, 2.222, 12.742], [10.154, 7.907, 7.738], [7.925, 7.848, 10.254], [5.563, 3.87, 5.311], [4.366, 4.037, 7.609], [5.349, 0.226, 13.747], [4.326, 9.26, 6.364], [7.028, 4.199, 6.012], [8.93, 5.216, 9.163], [6.381, 8.44, 10.316], [3.38, 8.829, 8.729], [7.637, 2.713, 6.221], [4.351, 9.966, 10.857], [5.475, 3.846, 11.852], [1.472, 2.885, 6.281], [4.19, 6.34, 14.294], [5.042, 1.433, 12.686], [3.561, 6.613, 12.849], [0.607, 7.782, 6.414], [4.399, 4.437, 10.799], [0.201, 0.11, 6.535], [5.381, 8.872, 11.482], [3.469, 5.38, 11.753], [9.14, 10.461, 12.503], [9.167, 0.362, 17.867], [2.003, 7.078, 12.89], [1.792, 2.91, 7.873], [9.182, 0.542, 6.224], [2.137, 3.923, 15.667], [7.86, 2.263, 9.622], [9.522, 5.233, 7.634], [6.431, 1.979, 10.389], [1.125, 2.32, 10.474], [10.381, 8.952, 8.97], [7.81, 1.194, 6.72], [5.103, 0.162, 6.757], [3.623, 8.076, 7.303], [10.107, 5.341, 10.194], [9.004, 1.74, 10.643], [5.194, 0.178, 8.364], [0.514, 9.245, 5.7], [6.644, 5.122, 7.308], [0.252, 3.848, 5.808], [9.777, 5.136, 6.046], [10.585, 2.005, 14.584], [0.35, 0.416, 14.86], [8.309, 4.967, 5.325], [0.638, 4.808, 19.853], [5.752, 8.524, 21.656], [5.753, 5.805, 21.472], [2.255, 7.059, 23.054], [2.254, 5.806, 21.472], [7.659, 6.918, 19.295], [9.093, 8.745, 18.996], [5.75, 1.804, 23.045], [0.952, 2.017, 19.471], [4.0, 0.511, 23.41], [4.301, 4.424, 19.856], [7.501, 9.641, 21.942], [0.502, 4.396, 21.96], [2.249, 3.279, 21.663], [5.728, 9.288, 19.049], [7.498, 2.951, 23.48], [9.248, 1.804, 23.048], [9.251, 3.282, 21.667], [7.374, 1.836, 19.77], [5.804, 5.922, 19.289], [5.385, 10.318, 17.397], [7.5, 8.205, 23.476], [2.245, 0.555, 21.459], [9.255, 5.81, 21.478], [9.248, 0.557, 21.459], [2.253, 8.526, 21.656], [6.712, 2.232, 17.254], [0.499, 2.95, 23.481], [5.75, 0.553, 21.458], [6.219, 6.986, 15.936], [4.001, 4.394, 21.952], [2.333, 0.57, 19.309], [2.161, -0.059, 17.405], [8.142, 7.485, 16.165], [4.003, 8.207, 23.475], [1.592, 6.67, 19.698], [5.39, 5.163, 15.627], [9.068, 5.352, 19.074], [9.821, 8.382, 17.122], [4.929, 7.559, 18.631], [5.752, 7.057, 23.055], [7.523, 9.639, 19.935], [3.888, 9.763, 19.846], [7.255, 4.446, 19.825], [7.498, 0.509, 23.415], [4.005, 5.762, 23.427], [9.194, 3.397, 18.401], [9.328, 7.379, 14.487], [3.828, 1.995, 18.899], [4.002, 9.642, 21.938], [6.918, 4.27, 15.044], [1.362, 5.278, 15.364], [7.502, 5.762, 23.432], [10.247, 7.066, 19.213], [9.252, 8.528, 21.664], [0.479, 9.666, 19.758], [9.341, 1.685, 19.375], [5.752, 3.278, 21.66], [0.509, 5.763, 23.435], [2.248, 1.804, 23.047], [2.549, 5.869, 18.36], [5.896, 2.846, 19.03], [7.259, 0.23, 16.597], [7.915, 9.391, 15.228], [0.503, 9.644, 21.94], [0.497, 0.509, 23.415], [9.254, 7.061, 23.06], [0.6, 9.748, 16.406], [7.501, 4.396, 21.957], [7.4, 8.877, 17.638], [3.999, 2.951, 23.476], [0.506, 8.207, 23.474], [8.694, 5.648, 17.097], [3.924, 1.506, 16.214], [4.021, 10.142, 14.407], [1.551, 2.712, 14.714], [4.041, 8.324, 16.007], [3.764, 3.904, 15.461], [1.613, 8.348, 15.555], [8.144, 3.658, 16.479], [6.164, 9.564, 12.798], [6.226, 0.841, 14.953], [8.348, 8.86, 13.285], [0.794, 6.892, 14.493], [1.974, 3.304, 17.152], [5.743, 4.691, 17.671], [1.211, 0.279, 11.499], [9.414, 2.497, 15.558], [2.362, 3.737, 18.967], [1.516, 6.405, 10.434]]}, "run_times": ["melt and quench of 2 cells with the learned potential PET-MAD, 64 runs (162 atoms): 1,805 to 4,701 s each on 4 vCPUs (AMD EPYC, Intel Xeon).", "r²SCAN relaxation, 128 runs (162 atoms): 118 to 1,779 s each on 16 vCPUs (AMD EPYC, Intel Xeon).", "HSE06 single point, 4 runs (162 atoms): 430 to 992 s each on 16 vCPUs (AMD EPYC, Intel Xeon)."]}